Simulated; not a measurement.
{"formula": "FrMn2O4", "space_group": "P-1", "property": "relaxed structure and formation energy", "method": {"name": "r²SCAN+U (U = 1.7 eV on Mn)", "program": "dft", "known_error": "On oxides and halides with a U in our tests, it missed measured formation enthalpies by 0.03 eV per atom and volumes by 1% on average."}, "notes": ["DFT took every step of the relaxation. No distortion of lower symmetry was looked for, except any that an order of spins or orbitals brings, so the crystal may be unstable against one.", "The values with spin–orbit coupling rest on a further run, with no atom moved and the spins started along c. All the others leave it out.", "The hull is built from a list of measured and predicted phases of these elements, in the same method. Most of those were relaxed by a learned potential and then loosely by DFT, which in a few left the potential's cell as it was.", "The energies of the metals with a U, and of O₂, F₂ and Cl₂, each have a shift that is fitted to measured formation enthalpies.", "A label such as Mn1 counts that element's sites, in the structure's order.", "The formation energy is relative to bcc Fr (a calculated form, as the solid has never been made), Mn's fitted energy and O₂'s fitted energy.", "Nearly all the compounds of Fr from which the hull is built are copies of like elements' compounds, so a missing competing phase is likelier than usual.", "Francium has no stable isotope, so this crystal is radioactive.", "Its gap is called direct or indirect in the zone of the magnetic cell, which is twice as large as the crystal's primitive cell and folds its bands.", "In our tests on oxides, the gap in r²SCAN with a U missed measured ones by 0.5 eV on average, and was about as often too wide as too narrow.", "r²SCAN+U can choose the wrong magnetic order, or give one to a crystal that really has none."], "caution": "Some of these results are doubtful; see the notes after them.", "structure": {"cell": {"a": 3.179, "b": 4.994, "c": 7.317, "alpha": 104.86, "beta": 91.6, "gamma": 93.97}, "sites": [["Fr", "1a", 0, 0, 0], ["Mn", "1f", 0.5, 0, 0.5], ["Mn", "1g", 0, 0.5, 0.5], ["O", "2i", 0.025, 0.2087, 0.6335], ["O", "2i", 0.4597, 0.7372, 0.6425]], "relaxed_in": "r²SCAN+U (U = 1.7 eV on Mn)", "before_relaxation": {"source": "a guess, made by putting other elements into another crystal's structure, with its cell estimated from like compounds, by learned potentials and a fit to DFT's volumes", "space_group": "P-1", "cell": {"a": 3.166, "b": 5.049, "c": 7.213, "alpha": 103.51, "beta": 91.31, "gamma": 93.83}, "sites": [["Fr", "1a", 0, 0, 0], ["Mn", "1f", 0.5, 0, 0.5], ["Mn", "1g", 0, 0.5, 0.5], ["O", "2i", 0.0219, 0.2076, 0.6369], ["O", "2i", 0.4613, 0.733, 0.6459]]}}, "values": {"formation_energy_eV_per_atom": -1.815, "energy_above_hull_meV_per_atom": 112, "band_gap_eV": 0.51, "gap_is_direct": false, "least_direct_gap_eV": 0.71, "density_g_per_cm3": 5.89, "volume_Å3_per_atom": 15.98, "magnetic_order": "antiferromagnetic", "kind_of_order_is_decided_in_this_method": true, "net_moment_μB_per_formula_unit": 0.0, "formation_energy_with_spin_orbit_eV_per_atom": -1.819, "band_gap_with_spin_orbit_eV": 0.51, "dimensions_of_bonding": 3, "is_polar": false, "nearest_neighbours_Å": {"Mn–O": 1.87, "Fr–O": 3.03}, "neighbours": {"Fr": "6 O (2 at 3.03, 2 at 3.07 and 2 at 3.12 Å)", "Mn1": "6 O (2 at 1.87, 2 at 1.99 and 2 at 2.02 Å) [MnO₆ octahedron, angles 75 to 105°]", "Mn2": "6 O (2 at 1.92, 2 at 1.95 and 2 at 2.28 Å) [MnO₆ octahedron, uneven bonds, angles 79 to 101°]", "O1": "3 Mn (1 at 1.95, 1 at 1.99 and 1 at 2.02 Å) and 1 Fr at 3.12 Å", "O2": "3 Mn (1 at 1.87, 1 at 1.92 and 1 at 2.28 Å, the nearest two 98° apart) and 2 Fr at 3.03 and 3.07 Å"}, "shortest_distances_of_other_pairs_Å": {"Mn–Mn": 2.87, "Fr–Fr": 3.18, "Fr–Mn": 3.86}, "lowest_mixture_of_other_formulas": [{"formula": "FrMn3O6", "space_group": "C2", "share_of_atoms": 0.714, "formation_energy_eV_per_atom": -1.954, "structure_is_by_analogy": true}, {"formula": "FrMnO2", "space_group": "P-1", "share_of_atoms": 0.286, "formation_energy_eV_per_atom": -1.861, "structure_is_by_analogy": true}], "energy_above_that_mixture_meV_per_atom": 112}, "notes_on_the_results": {"notes": ["Through its 6 O, each Mn shares edges with 6 Mn. That count leaves out Fr.", "Another structure of this formula, one built by analogy with a form of NaMn₂O₄, in space group Pnma, lies 49 meV per atom above the crystal.", "The relaxed crystal is itself among the listed phases, one built by analogy with a form of KMn₂O₄.", "Occupations of the d shells' natural orbitals, out of 1 for each spin, with U = 1.7 eV on Mn: Mn1, majority 0.99 × 3, 0.54, 0.50 and minority 0.33, 0.28, 0.14, 0.13, 0.08; Mn2, majority 1.00, 0.99 × 2, 0.98, 0.47 and minority 0.26, 0.15, 0.08 × 2, 0.05.", "The electrons with a U may settle in several states, and this is the lowest that a search found in this cell."]}, "run_times": {"relaxation_and_ground_state": ["r²SCAN+U single point, 8 runs (spin-polarised): from 16 s (14 atoms, 24 k-points, light settings) to 44 s (7 atoms, 84 k-points) on 4 vCPUs (Intel Xeon), summing to 4.6 min.", "r²SCAN+U single point, 26 runs (spin-polarised): from 14 s (7 atoms, 288 k-points, light settings) to 2.8 min (28 atoms, 70 k-points, light settings) on 16 vCPUs, summing to 22 min.", "r²SCAN+U search for the lowest filling of the orbitals, 2 runs (spin-polarised, light settings): 16 s (14 atoms, 12 k-points) and 21 s (7 atoms, 30 k-points) on 4 vCPUs (Intel Xeon).", "r²SCAN+U relaxation, 2 runs (spin-polarised): 56 s (14 atoms, 80 k-points, 6 steps) and 3.7 min (7 atoms, 390 k-points, 11 steps) on 16 vCPUs.", "r²SCAN+U single point with band energies, 4 runs (14 atoms, spin-polarised): from 20 s (60 k-points, bands at 13 k-points) to 2.7 min (432 k-points, bands at 320 k-points) on 16 vCPUs (Intel Xeon), summing to 5.8 min.", "r²SCAN+U+SOC single point with band energies (14 atoms, 60 k-points, bands at 13 k-points): 3.8 min on 16 vCPUs (Intel Xeon).", "Together these used 10 vCPU-hours."]}}